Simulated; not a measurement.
{"formula": "Sr2VN3", "space_group": "C2/c", "property": "surface energy and band edges", "of": {"face": "(0 0 1)", "termination": "N, with Sr at 0.38 Å beneath it as cut"}, "method": {"name": "r²SCAN on a slab, with HSE06 for the band edges that are marked so", "program": "dft", "known_error": "In our tests on ten faces, ionisation energies were on average 0.4 eV off in HSE06 and 0.8 in r²SCAN, and up to 1.1 and 1.7 too low (MgO), and seven faces' affinities 0.3 and 0.4 eV off on average, and up to 0.9 and 1.2; the surface energy is untested."}, "notes": ["The band edges are the crystal's own, and leave out the face's states in the gap.", "The cut breaks 19.1 Sr–N (2.65 to 2.68 Å) bonds per nm², for the two new faces together.", "The slab is bare and stoichiometric. A learned potential (PET-OMat) chose its cut and starting positions, from which r²SCAN relaxed it, with its middle held. A reconstruction may have been missed.", "The remaining notes are on the crystal's structure and ground state.", "The gap in r²SCAN is typically 20 to 30% too narrow, by our tests."], "structure": {"cell": {"a": 5.703, "b": 10.987, "c": 12.296, "beta": 90.75}, "sites": [["Sr", "8f", 0.2456, 0.1109, 0.4228], ["Sr", "8f", 0.2464, 0.1973, 0.8539], ["V", "8f", 0.2449, 0.4978, 0.3359], ["N", "4e", 0, 0.0237, 0.25], ["N", "4e", 0, 0.5516, 0.25], ["N", "8f", 0.2239, 0.3399, 0.3666], ["N", "8f", 0.2394, 0.0894, 0.0467]], "relaxed_in": "r²SCAN", "starting_structure": "a calculated one from the Materials Project", "slab": {"atoms": 48, "thickness_A": 24.6, "surface_cell": {"a": 5.7, "b": 6.19, "gamma": 62.6}}}, "values": {"surface_energy_J_per_m2": 1.05, "ionisation_energy_eV": 4.12, "electron_affinity_eV": 2.25, "ionisation_energy_hse06_eV": 4.47, "electron_affinity_hse06_eV": 1.94, "gap_at_face_eV": 1.74, "filled_surface_states_above_valence_top_eV": 0.14, "tensile_surface_stress_averaged_over_directions_N_per_m": 1.3, "outer_atoms_move_out_from_slab_middle_A": {"N": -0.1}}, "ground_state": {"method": "r²SCAN", "program": "dft", "energy_above_hull_meV_per_atom": 0, "magnetic_order": "none"}, "run_times": {"this_property": ["The learned potential PET-OMat, first guess at the structure, which DFT may not use (24 atoms): 17 s on 4 vCPUs (Intel Xeon).", "The learned potential PET-OMat, screening and relaxations of candidate slabs, 3 runs (at most 128 atoms): from 48 s (1 face) to 10 min (16 faces) on 16 vCPUs, summing to 13 min.", "r²SCAN relaxation in a fixed cell (48 atoms, 6 k-points, cell with vacuum, 6 steps): 63 s on 4 vCPUs (Intel Xeon 6975P-C).", "r²SCAN relaxation in a fixed cell, 5 runs (cell with vacuum): from 11 s (24 atoms, 9 k-points, 6 steps) to 2.9 min (96 atoms, 6 k-points, 8 steps) on 16 vCPUs (Intel Xeon), summing to 6.3 min.", "r²SCAN single point, 6 runs: from 10 s (24 atoms, 6 k-points, cell with vacuum) to 50 s (48 atoms, 8 k-points, cell with vacuum) on 4 vCPUs, summing to 2.7 min.", "r²SCAN single point, 6 runs (cell with vacuum): from 8 s (72 atoms, 3 k-points) to 2.0 min (96 atoms, 8 k-points) on 16 vCPUs, summing to 4.0 min.", "r²SCAN single point with band energies, 3 runs (cell with vacuum): from 46 s (72 atoms, 8 k-points, bands at 22 k-points) to 79 s (96 atoms, 8 k-points, bands at 22 k-points) on 16 vCPUs, summing to 3.0 min.", "r²SCAN single point with band energies, 2 runs (24 atoms, bands at 1 k-point): 10 s (24 k-points) and 12 s (30 k-points) on 4 vCPUs (AMD EPYC).", "HSE06 single point with band energies (24 atoms, 30 k-points, bands at 5 k-points): 19 s on 16 vCPUs (AMD EPYC).", "HSE06 single point, 3 runs (cell with vacuum): from 45 s (24 atoms, 6 k-points) to 2.5 min (72 atoms, 3 k-points) on 16 vCPUs (Intel Xeon), summing to 4.4 min.", "Together these used 8.7 vCPU-hours.", "These runs were for 3 cuts of its faces together."]}}